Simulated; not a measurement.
{"formula": "CaSn(AsO4)2", "space_group": "C2/m", "property": "surface energy and band edges", "of": {"face": "(0 0 1)", "termination": "half a plane of Ca, with O at 0.48 Å beneath it as cut"}, "method": {"name": "r²SCAN on a slab, with HSE06 for the band edges that are marked so", "program": "dft", "known_error": "In our tests on ten faces, ionisation energies were on average 0.4 eV off in HSE06 and 0.8 in r²SCAN, and up to 1.1 and 1.7 too low (MgO), and seven faces' affinities 0.3 and 0.4 eV off on average, and up to 0.9 and 1.2; the surface energy is untested."}, "notes": ["The cut leaves half of one plane on each side, and a face that ends in a whole plane can have very different values.", "The cut breaks 13.3 Ca–O (2.33 to 2.47 Å) bonds per nm², for the two new faces together.", "The slab is bare and stoichiometric. A learned potential (PET-OMat) chose its cut and starting positions, from which r²SCAN relaxed it, with its middle held. A reconstruction may have been missed.", "The values leave out spin–orbit coupling.", "The remaining notes are on the crystal's structure and ground state.", "The gap in r²SCAN is typically 20 to 30% too narrow, by our tests."], "structure": {"cell": {"a": 8.125, "b": 5.541, "c": 7.226, "beta": 91.38}, "sites": [["Ca", "2a", 0, 0, 0], ["Sn", "2c", 0, 0, 0.5], ["As", "4i", 0.3638, 0, 0.7288], ["O", "4i", 0.2466, 0, 0.5331], ["O", "4i", 0.2788, 0, 0.9328], ["O", "8j", 0.0157, 0.2465, 0.2842]], "relaxed_in": "r²SCAN", "starting_structure": "a calculated one, made by putting other elements into a structure from the Materials Project or the Crystallography Open Database and relaxing it with the learned potential PET-OMat", "slab": {"atoms": 72, "thickness_A": 21.7, "surface_cell": {"a": 4.92, "b": 9.25, "gamma": 81.8}}}, "values": {"surface_energy_J_per_m2": 0.74, "ionisation_energy_eV": 5.66, "electron_affinity_eV": 2.48, "ionisation_energy_hse06_eV": 6.49, "electron_affinity_hse06_eV": 2.18, "gap_at_face_eV": 3.18, "tensile_surface_stress_averaged_over_directions_N_per_m": -0.2, "outer_atoms_move_out_from_slab_middle_A": {"Ca": -0.38}}, "ground_state": {"method": "r²SCAN", "program": "dft", "energy_above_hull_meV_per_atom": 36, "magnetic_order": "none"}, "run_times": {"this_property": ["The learned potential PET-OMat, first guess at the structure, which DFT may not use (12 atoms): 9 s on 4 vCPUs (AMD EPYC).", "The learned potential PET-OMat, screening and relaxations of candidate slabs, 3 runs (at most 128 atoms): from 2.5 min (1 face) to 14 min (13 faces) on 16 vCPUs (AMD EPYC), summing to 20 min.", "r²SCAN relaxation in a fixed cell, 6 runs (cell with vacuum): from 24 s (48 atoms, 8 k-points, 6 steps) to 81 s (120 atoms, 4 k-points, 9 steps) on 16 vCPUs (AMD EPYC), summing to 4.2 min.", "r²SCAN single point, 10 runs: from 7 s (24 atoms, 63 k-points) to 93 s (120 atoms, 9 k-points, cell with vacuum) on 16 vCPUs (AMD EPYC), summing to 4.7 min.", "r²SCAN single point (12 atoms, 90 k-points): 13 s on 4 vCPUs (AMD EPYC).", "r²SCAN single point with band energies, 3 runs (cell with vacuum): from 66 s (72 atoms, 15 k-points, bands at 22 k-points) to 2.4 min (120 atoms, 9 k-points, bands at 17 k-points) on 16 vCPUs (AMD EPYC), summing to 4.8 min.", "r²SCAN single point with band energies, 2 runs (12 atoms, bands at 1 k-point): 7 s (32 k-points) and 8 s (48 k-points) on 4 vCPUs (AMD EPYC).", "HSE06 single point with band energies (12 atoms, 32 k-points, bands at 2 k-points): 24 s on 16 vCPUs (AMD EPYC).", "HSE06 single point, 2 runs (48 atoms, 6 k-points, cell with vacuum): 70 to 78 s each on 16 vCPUs (AMD EPYC).", "Together these used 9.9 vCPU-hours.", "These runs were for 3 cuts of its faces together."]}}